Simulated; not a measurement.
{"series": "on hydroxylated monoclinic HfO₂(-111), with 2.3 terminal OH and 2.3 bridging OH per nm²: Hf(NEtMe)₄ loses one NEtMe after another, the first as it arrives from the gas", "what_changes": "the number of ligands already lost", "about": "These values are gathered from the members' own records, and the series may have further members that aren't given here. A pair of members is compared in the methods that have both. The methods disagree on it if two put it in opposite orders, each by more than any stated margin, and it's otherwise too close to tell if one is within that margin. Signs are counted likewise. A percentage is null where the mean size is within the margin. Agreement between methods doesn't show that they're right.", "quantities": [{"quantity": "the barrier from the lowest earlier minimum on the surface to the saddle, in eV"}, {"quantity": "the largest rise on the whole way from the reactants to the products, any desorption included, in eV", "methods_and_checks": ["Plane-wave PAW DFT on slabs in the DFT code, with no zero-point terms. A learned potential proposed the structures, r²SCAN+rVV10 converged them, and any other method is a single point on those. This sort of step missed our check against measurements. Against 4 measured apparent activation energies, of silanes with silica's OH and of water with Al–CH₃, with zero-point terms added, r²SCAN+rVV10 was off by 0.27 eV on average (31% of their mean size), and too low in 2. On the same structures the error was 0.26 eV (30%) in HSE06-D3(BJ), 0.28 eV (33%) in rev-vdW-DF2, 0.48 eV (56%) in RPBE. Of 5 differences over 0.3 eV between those cases, r²SCAN+rVV10 had the right sign in 3, and was off by 0.45 eV (55%) on average. One reference was measured in supercritical CO₂, and one is our slope through two measured rates. No barrier of a metal precursor, or on a nitride, was checked. As a rough test of energies, one molecule's ligand exchanges in r²SCAN+rVV10 released this share of a whole cycle's measured heat, which includes the film's condensation: 72% for Al₂O₃. RPBE has no dispersion term, so can put a state that dispersion binds, as it does a large adsorbed molecule, far too high. The methods' agreement is therefore also counted without it."], "members": [{"member": "0", "note": "Its own record lists a doubt.", "r²SCAN+rVV10": 0.18, "HSE06-D3(BJ)": 0.19, "rev-vdW-DF2": 0.17, "RPBE": 1.73, "ωB97M-V": 0.28}, {"member": "1", "note": "Its own record lists a doubt. Its largest rise ends at a product far above its lowest.", "r²SCAN+rVV10": 1.58, "HSE06-D3(BJ)": 1.6, "rev-vdW-DF2": 1.32, "RPBE": 0.92, "ωB97M-V": 1.75}, {"member": "2", "note": "Its own record lists a doubt. Its largest rise ends at a product far above its lowest.", "r²SCAN+rVV10": 2.48, "HSE06-D3(BJ)": 2.59, "rev-vdW-DF2": 2.25, "RPBE": 1.28, "ωB97M-V": 2.65}], "agreement": {"margin": 0.03, "all methods but RPBE": {"on_each_member's_sign": {"agree": 3, "disagree": 0}, "on_each_pair's_order": {"agree": 3, "disagree": 0}}, "all methods": {"on_each_member's_sign": {"agree": 3, "disagree": 0}, "on_each_pair's_order": {"agree": 1, "disagree": 2}}, "HSE06-D3(BJ) against r²SCAN+rVV10": {"on_each_member's_sign": {"agree": 3, "disagree": 0}, "on_each_pair's_order": {"agree": 3, "disagree": 0}, "mean_difference": 0.0467, "mean_absolute_difference_as_percent_of_the_mean_size": 3.3, "mean_absolute_difference_in_changes_between_members_as_percent_of_their_mean_size": 4.3}, "rev-vdW-DF2 against r²SCAN+rVV10": {"on_each_member's_sign": {"agree": 3, "disagree": 0}, "on_each_pair's_order": {"agree": 3, "disagree": 0}, "mean_difference": -0.167, "mean_absolute_difference_as_percent_of_the_mean_size": 11.8, "mean_absolute_difference_in_changes_between_members_as_percent_of_their_mean_size": 10.9}, "ωB97M-V against r²SCAN+rVV10": {"on_each_member's_sign": {"agree": 3, "disagree": 0}, "on_each_pair's_order": {"agree": 3, "disagree": 0}, "mean_difference": 0.147, "mean_absolute_difference_as_percent_of_the_mean_size": 10.4, "mean_absolute_difference_in_changes_between_members_as_percent_of_their_mean_size": 3.0}, "RPBE against r²SCAN+rVV10": {"on_each_member's_sign": {"agree": 3, "disagree": 0}, "on_each_pair's_order": {"agree": 1, "disagree": 2}, "mean_difference": -0.103, "mean_absolute_difference_as_percent_of_the_mean_size": 80.4, "mean_absolute_difference_in_changes_between_members_as_percent_of_their_mean_size": 119.6}}}, {"quantity": "the reaction energy, in eV", "methods_and_checks": ["Plane-wave PAW DFT on slabs in the DFT code, with no zero-point terms. A learned potential proposed the structures, r²SCAN+rVV10 converged them, and any other method is a single point on those. This sort of step missed our check against measurements. Against 4 measured apparent activation energies, of silanes with silica's OH and of water with Al–CH₃, with zero-point terms added, r²SCAN+rVV10 was off by 0.27 eV on average (31% of their mean size), and too low in 2. On the same structures the error was 0.26 eV (30%) in HSE06-D3(BJ), 0.28 eV (33%) in rev-vdW-DF2, 0.48 eV (56%) in RPBE. Of 5 differences over 0.3 eV between those cases, r²SCAN+rVV10 had the right sign in 3, and was off by 0.45 eV (55%) on average. One reference was measured in supercritical CO₂, and one is our slope through two measured rates. No barrier of a metal precursor, or on a nitride, was checked. As a rough test of energies, one molecule's ligand exchanges in r²SCAN+rVV10 released this share of a whole cycle's measured heat, which includes the film's condensation: 72% for Al₂O₃. RPBE has no dispersion term, so can put a state that dispersion binds, as it does a large adsorbed molecule, far too high. The methods' agreement is therefore also counted without it."], "members": [{"member": "0", "note": "Its own record lists a doubt.", "r²SCAN+rVV10": -3.36, "HSE06-D3(BJ)": -3.53, "rev-vdW-DF2": -2.78, "RPBE": -0.6, "ωB97M-V": -3.53}, {"member": "1", "note": "Its own record lists a doubt. Its largest rise ends at a product far above its lowest.", "r²SCAN+rVV10": 1.03, "HSE06-D3(BJ)": 1.04, "rev-vdW-DF2": 0.78, "RPBE": -0.52, "ωB97M-V": 1.07}, {"member": "2", "note": "Its own record lists a doubt. Its largest rise ends at a product far above its lowest.", "r²SCAN+rVV10": 1.68, "HSE06-D3(BJ)": 1.74, "rev-vdW-DF2": 1.41, "RPBE": -0.06, "ωB97M-V": 1.85}], "agreement": {"margin": 0.03, "all methods but RPBE": {"on_each_member's_sign": {"agree": 3, "disagree": 0}, "on_each_pair's_order": {"agree": 3, "disagree": 0}}, "all methods": {"on_each_member's_sign": {"agree": 1, "disagree": 2}, "on_each_pair's_order": {"agree": 3, "disagree": 0}}, "HSE06-D3(BJ) against r²SCAN+rVV10": {"on_each_member's_sign": {"agree": 3, "disagree": 0}, "on_each_pair's_order": {"agree": 3, "disagree": 0}, "mean_difference": -0.0333, "mean_absolute_difference_as_percent_of_the_mean_size": 4.0, "mean_absolute_difference_in_changes_between_members_as_percent_of_their_mean_size": 4.6}, "rev-vdW-DF2 against r²SCAN+rVV10": {"on_each_member's_sign": {"agree": 3, "disagree": 0}, "on_each_pair's_order": {"agree": 3, "disagree": 0}, "mean_difference": 0.02, "mean_absolute_difference_as_percent_of_the_mean_size": 18.1, "mean_absolute_difference_in_changes_between_members_as_percent_of_their_mean_size": 16.9}, "ωB97M-V against r²SCAN+rVV10": {"on_each_member's_sign": {"agree": 3, "disagree": 0}, "on_each_pair's_order": {"agree": 3, "disagree": 0}, "mean_difference": 0.0133, "mean_absolute_difference_as_percent_of_the_mean_size": 6.3, "mean_absolute_difference_in_changes_between_members_as_percent_of_their_mean_size": 6.7}, "RPBE against r²SCAN+rVV10": {"on_each_member's_sign": {"agree": 1, "disagree": 2}, "on_each_pair's_order": {"agree": 3, "disagree": 0}, "mean_difference": -0.177, "mean_absolute_difference_as_percent_of_the_mean_size": 99.7, "mean_absolute_difference_in_changes_between_members_as_percent_of_their_mean_size": 89.3}}}]}